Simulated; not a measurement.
{"formula": "NaAsF6", "space_group": "R-3", "property": "Seebeck coefficient against doping and temperature", "of": {"carriers": "holes"}, "method": {"name": "Boltzmann equation at a constant relaxation time, on HSE06's bands with spin–orbit coupling, as our own script fitted them to its levels and r²SCAN's", "program": "The DFT code and BoltzTraP2 26.3.1", "known_error": "In our only tests with gaps over 1 eV in r²SCAN, on three oxides and TiCoSb, whose gaps reach 2.2 eV, it fell short of all 14 measured coefficients, typically by a third."}, "notes": ["BoltzTraP2 interpolated the bands from 88 k-points that symmetry leaves distinct, and misses further points near the edges by about 1 meV.", "Each mass is that of one parabolic band with as many holes and the same conductivity or Seebeck coefficient.", "The values without an axis are for grains of all orientations side by side.", "While one sign of carrier conducts, the coefficient depends on how the relaxation time changes with energy, and not on its length. The second set of values has scattering in proportion to the density of states, which in doped crystals missed measurements by more, nearly always falling short, and sometimes had the wrong sign.", "Doping only moves the Fermi level in the static crystal's bands, which is crude at 10²¹ per cm³. Phonon drag and polarons are left out, and whether the crystal can be so doped or so heated isn't calculated.", "The remaining notes are on the crystal's structure and ground state.", "The gap of a halide in r²SCAN is typically 25 to 35% too narrow, by our tests."], "caution": "Some of these results are doubtful; see the notes after them.", "values": {"net_doping_per_cm3": [1e+18, 1e+19, 1e+20, 1e+21], "seebeck_coefficient_microvolt_per_K": {"300 K": [932, 734, 536, 338], "600 K": [982, 784, 585, 387], "900 K": [988, 791, 593, 394]}, "seebeck_coefficient_with_scattering_by_density_of_states_microvolt_per_K": {"300 K": [980, 782, 584, 391], "600 K": [1070, 871, 673, 475], "900 K": [1054, 857, 658, 459]}, "seebeck_coefficient_by_axis_microvolt_per_K": {"a": {"300 K": [945, 747, 548, 351], "600 K": [995, 797, 598, 400], "900 K": [997, 800, 601, 402]}, "c": {"300 K": [901, 702, 504, 305], "600 K": [929, 730, 532, 332], "900 K": [939, 743, 545, 346]}}, "conductivity_over_relaxation_time_1e18_per_ohm_m_s": {"300 K": [0.00031, 0.0031, 0.031, 0.31], "600 K": [0.00024, 0.0024, 0.024, 0.24], "900 K": [0.00021, 0.0021, 0.021, 0.21]}, "conductivity_over_relaxation_time_by_axis_1e18_per_ohm_m_s": {"a": {"300 K": [0.00034, 0.0034, 0.034, 0.33], "600 K": [0.00029, 0.0029, 0.029, 0.29], "900 K": [0.00027, 0.0027, 0.027, 0.27]}, "c": {"300 K": [0.00027, 0.0027, 0.027, 0.26], "600 K": [0.00014, 0.0014, 0.014, 0.14], "900 K": [9.9e-05, 0.00099, 0.0099, 0.098]}}, "fermi_level_below_the_valence_band_top_eV": {"300 K": [-0.24, -0.18, -0.12, -0.06], "600 K": [-0.51, -0.39, -0.27, -0.15], "900 K": [-0.79, -0.61, -0.43, -0.25]}, "conductivity_mass_in_electron_masses": {"300 K": [90, 90, 90, 92], "600 K": [120, 120, 120, 120], "900 K": [130, 130, 130, 130]}, "seebeck_mass_in_electron_masses": {"300 K": [30, 30, 30, 30], "600 K": [22, 22, 22, 22], "900 K": [15, 15, 15, 15]}, "highest_power_factor_over_relaxation_time_1e10_W_per_m_K2_s": {"300 K": 3.5, "600 K": 3.6, "900 K": 3.3}, "doping_at_that_power_factor_per_cm3": {"300 K": 1e+21, "600 K": 1e+21, "900 K": 1e+21}, "seebeck_coefficient_at_that_power_factor_microvolt_per_K": {"300 K": 338, "600 K": 387, "900 K": 394}, "gap_of_these_bands_eV": 8.29}, "structure": {"cell": {"a": 5.154, "c": 14.157}, "sites": [["Na", "3a", 0, 0, 0], ["As", "3b", 0, 0, 0.5], ["F", "18f", 0.0112, 0.2806, 0.571]], "relaxed_in": "r²SCAN", "starting_structure": "a calculated one from the Materials Project"}, "ground_state": {"method": "r²SCAN", "program": "dft", "energy_above_hull_meV_per_atom": 0, "magnetic_order": "none"}, "notes_on_the_results": {"notes": ["The holes are so heavy that they may hop rather than move in bands, which the calculation assumes.", "The bands are r²SCAN's, corrected by a fit to HSE06's own levels at 52 k-points. Near the edges the fit misses a point that is left out of it by about 1 meV, on average.", "The bands have a gap of 8.29 eV, against a gap of 6.68 eV in r²SCAN with spin–orbit coupling.", "Within 0.3 eV of their top, the valence bands have maxima at the zone-boundary point k = (0, 0.5, 1) (3 valleys), at the zone-boundary point k = (0.5, 0, 0.5) (one valley, 0.04 eV lower) and at a point near k = (0.25, 0.35, 0.05) (2 valleys, 0.07 eV lower). Here k is in the reciprocal axes of the conventional cell. Valleys with a barrier of under 15 meV between them count as one.", "The highest power factor is sought among the dopings of 10¹⁷ to 10²¹ per cm³ that give the coefficient the carriers' own sign, and leave the Fermi level within 0.5 eV of the gap. At 300, 600 and 900 K it is still rising at one of those limits."]}, "run_times": {"this_property": ["r²SCAN+SOC single point with band energies, 2 runs (8 atoms, 98 k-points): 6 s (bands at 68 k-points) and 7 s (bands at 60 k-points) on 16 vCPUs (AMD EPYC).", "r²SCAN+SOC single point with band energies (8 atoms, 98 k-points, bands at 14 k-points): 10 s on 4 vCPUs (AMD EPYC).", "Gaussian-process model of a hybrid's correction to the bands, 3 runs: 1 to 2 s each on 4 vCPUs (AMD EPYC), summing to 5 s.", "HSE06+SOC single point with band energies, 2 runs (8 atoms, 4×4×4 k-mesh, light settings): 48 s (bands at 21 k-points) and 51 s (bands at 17 k-points) on 16 vCPUs (AMD EPYC).", "BoltzTraP2, band interpolation and Boltzmann transport (8 atoms, 10 bands, 88 irreducible k-points): 8 s on 4 vCPUs (AMD EPYC).", "BoltzTraP2, band interpolation and search for valleys (8 atoms, 10 bands, 88 irreducible k-points): 3 s on 4 vCPUs (AMD EPYC).", "Together these used 32 vCPU-minutes."]}}